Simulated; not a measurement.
{"formula": "TlInGeCl6", "space_group": "P312", "property": "electric field gradients and quadrupole couplings", "method": {"name": "r²SCAN+rVV10", "program": "dft", "known_error": "In our tests on 74 crystals, 83 quadrupole couplings of various elements lay typically 10% from the measured ones, and within 25% four times in five, though small ones can be far off."}, "notes": ["The gradients are for atoms at rest. Vzz is the tensor's principal value of largest size. A coupling is the size of eQVzz/h, for the isotope's tabulated quadrupole moment Q (Stone, IAEA, INDC(NDS)-0833, 2021).", "Spin–orbit coupling is left out, which can move the gradients at and beside Tl and In. In our tests it moved some heavy elements' by next to nothing, and Bi's in Bi₂Se₃ by over half.", "We haven't compared a gradient at Tl with measurement, so the known error doesn't cover it.", "The remaining notes are on the crystal's structure and ground state.", "Without spin–orbit coupling, the gap in r²SCAN+rVV10 of a halide of Tl or Pb is typically about 10% too narrow.", "With spin–orbit coupling a gap in r²SCAN+rVV10 is usually too narrow, so it needn't be nearer the real one than the gap without."], "values": {"sites": {"Tl": {"Vzz_1e21_V_per_m2": -2.61, "asymmetry": 0.0}, "In": {"Vzz_1e21_V_per_m2": -0.28, "asymmetry": 0.0, "isotope": "115In", "quadrupole_coupling_size_MHz": 5.26, "highest_NQR_line_MHz": 0.877}, "Ge": {"Vzz_1e21_V_per_m2": 0.59, "asymmetry": 0.0, "isotope": "73Ge", "quadrupole_coupling_size_MHz": 2.79, "highest_NQR_line_MHz": 0.465}, "Cl": {"Vzz_1e21_V_per_m2": -9.82, "asymmetry": 0.79, "Vzz_axis": "at 89° to its shortest bond (to In)", "isotope": "35Cl", "quadrupole_coupling_size_MHz": 19.4, "highest_NQR_line_MHz": 10.7}}}, "structure": {"cell": {"a": 6.761, "c": 6.748}, "sites": [["Tl", "1a", 0, 0, 0], ["In", "1d", "1/3", "2/3", 0.5], ["Ge", "1f", "2/3", "1/3", 0.5], ["Cl", "6l", 0.0154, 0.3793, 0.2806]], "relaxed_in": "r²SCAN+rVV10", "starting_structure": "a calculated one from the Alexandria database"}, "ground_state": {"method": "r²SCAN+rVV10", "program": "dft", "energy_above_hull_meV_per_atom": 52, "magnetic_order": "none"}, "notes_on_the_results": {"notes": ["By Löwdin's projections, Cl's p orbital along the axis of Vzz holds 1.93 electrons, and the two across it 1.73 each on average. These counts move charge from anions to cations, so they compare only between sites with like neighbours, and to about 0.03 electron. In our tests an imbalance of under 0.2 electron followed the gradient poorly."]}, "run_times": {"this_property": ["r²SCAN+rVV10 single point with electric field gradients (9 atoms, 150 k-points): 24 s on 4 vCPUs (Intel Xeon).", "r²SCAN+rVV10 single point (9 atoms, 150 k-points): 31 s on 4 vCPUs (Intel Xeon).", "Together these used 3.7 vCPU-minutes."]}}